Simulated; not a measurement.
{"formula": "Ti4Fe8GeSi3", "space_group": "R-3m", "property": "elastic stiffness", "method": {"name": "r²SCAN, from the stresses under strains of about 1% with the atoms relaxed, at 0 K", "program": "dft", "known_error": "In our tests of r²SCAN on semiconductors and insulators without moments, the bulk modulus was typically 6% from the measured one (167 crystals), and the shear modulus 4%, mostly too high (57)."}, "notes": ["The constants are the independent ones, in Voigt's notation, with x along a and y in the plane of a and b.", "The first three moduli are a polycrystal's, as Hill's means of Reuss's and Voigt's bounds, and they give the sound speeds and the Debye temperature. The hydrostatic bulk modulus is a single crystal's, in the limit of zero pressure. The minimum conductivity is Cahill's estimate of what vibrations alone would carry in the same solid fully disordered, at high temperature, and isn't the crystal's.", "An elastically stable crystal can still have unstable vibrations.", "The remaining notes are on the crystal's structure and ground state.", "r²SCAN puts the magnetic metals Cr, Fe and Co too low in energy beside many of their compounds, so one that has been made can seem unstable, most of all where that element is among its competing phases.", "In an intermetallic compound, boride, carbide or silicide of a transition metal, the gap in r²SCAN can be too wide as well as too narrow."], "structure": {"cell": {"a": 4.007, "c": 39.273}, "sites": [["Ti", "6c", 0, 0, 0.1253], ["Ti", "6c", 0, 0, 0.3756], ["Fe", "6c", 0, 0, 0.0636], ["Fe", "6c", 0, 0, 0.1874], ["Fe", "6c", 0, 0, 0.3116], ["Fe", "6c", 0, 0, 0.4378], ["Ge", "3a", 0, 0, 0], ["Si", "3b", 0, 0, 0.5], ["Si", "6c", 0, 0, 0.2495]], "relaxed_in": "r²SCAN", "starting_structure": "a guess, made by putting other elements into another crystal's structure, and relaxing or resizing it with learned potentials"}, "values": {"bulk_modulus_GPa": 246, "shear_modulus_GPa": 165, "young_modulus_GPa": 405, "poisson_ratio": 0.23, "elastically_stable": true, "elastic_constants_GPa": {"C11": 465, "C12": 136, "C13": 138, "C33": 462, "C44": 168, "C14": -3.2}, "density_g_per_cm3": 7.25, "hydrostatic_bulk_modulus_GPa": 246, "bulk_modulus_bounds_GPa": [246, 246], "shear_modulus_bounds_GPa": [165, 165], "universal_anisotropy_index": 0.0, "bulk_over_shear_modulus": 1.49, "young_moduli_along_x_y_z_GPa": [403, 403, 399], "linear_compressibilities_along_x_y_z_per_TPa": [1.35, 1.35, 1.36], "longitudinal_sound_speed_km_per_s": 8.02, "transverse_sound_speed_km_per_s": 4.77, "mean_sound_speed_km_per_s": 5.29, "debye_temperature_K": 700, "minimum_lattice_thermal_conductivity_W_per_m_K": 1.9}, "ground_state": {"method": "r²SCAN", "program": "dft", "energy_above_hull_meV_per_atom": 25, "magnetic_order": "none"}, "run_times": {"this_property": ["r²SCAN relaxation in a fixed cell for the elastic constants, 4 runs (16 atoms, 392 k-points): from 33 s to 77 s (both of those: 3 steps) on 16 vCPUs (Intel Xeon), summing to 4.0 min."]}}